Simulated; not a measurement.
{"formula": "Ca2LaCu2Ge2", "space_group": "R-3m", "property": "plasma frequency and Fermi velocity", "method": {"name": "r²SCAN+rVV10", "program": "The DFT code and BoltzTraP2 26.3.1", "known_error": "In our tests on 28 metals, its plasma frequencies missed the measured ones by 13% in the median and were mostly too high, most of all in the magnets Fe and FeSn, at 1.7 and 2.6 times the measured."}, "notes": ["BoltzTraP2 interpolated the bands from 130 irreducible k-points. The sums over the Fermi surface are at 300 K, without spin–orbit coupling. The plasma frequency is Drude's, unscreened. All electrons are taken to have one mean free path λ, which isn't calculated. Correlations that make electrons heavier are left out."], "values": {"plasma_frequency_eV": 2.77, "rms_fermi_velocity_1e5_m_per_s": 3.52, "resistivity_times_mean_free_path_1e-16_ohm_m2": 24.1, "lowest_plasma_frequency_eV": 2.49, "highest_plasma_frequency_eV": 2.89, "resistivity_times_mean_free_path_along_best_axis_1e-16_ohm_m2": 22.3, "resistivity_times_mean_free_path_along_worst_axis_1e-16_ohm_m2": 28.5}, "structure": {"cell": {"a": 4.219, "c": 34.369}, "sites": [["Ca", "6c", 0, 0, 0.1149], ["La", "3a", 0, 0, 0], ["Cu", "6c", 0, 0, 0.3949], ["Ge", "6c", 0, 0, 0.273]], "relaxed_in": "r²SCAN+rVV10", "starting_structure": "a calculated one from the Alexandria database"}, "ground_state": {"method": "r²SCAN+rVV10", "program": "dft", "energy_above_hull_meV_per_atom": 70, "magnetic_order": "none"}, "notes_on_the_results": {"notes": ["The plasma frequency is 2.89 eV in the ab plane and 2.49 along c, with a root mean square of 2.77. On their own k-mesh, these sums have 0.60 states per eV and atom at the Fermi level.", "The resistivity times λ is 22.3 × 10⁻¹⁶ Ω m² in the ab plane and 28.5 along c, with a harmonic mean of 24.1."]}, "run_times": {"this_property": ["r²SCAN+rVV10 single point with band energies (7 atoms, 338 k-points, bands at 49 k-points): 20 s on 4 vCPUs (AMD EPYC).", "r²SCAN+rVV10 single point with band energies, 2 runs (7 atoms, 338 k-points): 10 s (bands at 130 k-points) and 19 s (bands at 320 k-points) on 16 vCPUs (AMD EPYC).", "BoltzTraP2, band interpolation and Boltzmann transport, 2 runs (7 atoms, 6 bands): 4 s (49 irreducible k-points) and 6 s (130 irreducible k-points) on 4 vCPUs.", "Together these used 9.7 vCPU-minutes."]}}